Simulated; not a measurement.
{"formula": "V9Cr3B8", "space_group": "P2/m", "property": "magnetic ground state among collinear orders", "method": {"name": "r²SCAN", "program": "dft", "known_error": "On metals of V to Ni other than oxides and halides in our tests, it told rightly whether a magnet has a net moment or is an antiferromagnet in 82 of 96, made strong magnets' net moments 14% too large on average, and gave moments to 13 of 22 that have no magnetic order. Its competing phases and elements may have used any of our builds. Put on one zero, their energies agreed within 0.13 meV per atom in nine of ten, but about one magnetic run in fifty ended in another state."}, "notes": ["The moments are spins alone, and a site's is that within a sphere whose radius is about 0.4 of its atom's shortest bond.", "A label such as V1 counts that element's sites, in the structure's order.", "The polarisation is averaged over about 0.1 eV.", "Moments that are too large can reverse the polarisation's sign, as they do in iron.", "r²SCAN puts the magnetic metals Cr, Fe and Co too low in energy beside many of their compounds, so one that has been made can seem unstable, most of all where that element is among its competing phases.", "In our tests r²SCAN made most magnetic metals' net moments too large, a few by over half. A weak moment can be several times too large, and even a large one may not be real."], "caution": "Some of these results are doubtful; see the notes after them.", "structure": {"cell": {"a": 5.636, "b": 2.992, "c": 11.274, "beta": 90}, "sites": [["V", "1a", 0, 0, 0], ["V", "2n", 0.1788, 0.5, 0.3404], ["V", "2n", 0.1806, 0.5, 0.8374], ["V", "2n", 0.3214, 0.5, 0.5889], ["V", "2n", 0.323, 0.5, 0.0907], ["Cr", "1c", 0, 0, 0.5], ["Cr", "2m", 0.4997, 0, 0.2508], ["B", "2m", 0.1124, 0, 0.6925], ["B", "2m", 0.1129, 0, 0.1953], ["B", "2m", 0.3875, 0, 0.4438], ["B", "2m", 0.3884, 0, 0.9435]], "relaxed_in": "r²SCAN", "starting_structure": "a calculated one from the Materials Project"}, "values": {"magnetic_order": "ferromagnetic", "kind_of_order_is_decided_in_this_method": false, "net_moment_μB_per_formula_unit": 0.36, "magnetisation_T": 0.022, "site_moments_μB": {"V1": 0.16, "V2": -0.13, "V3": -0.1, "V4": -0.13, "V5": -0.1, "Cr1": 0.38, "Cr2": 0.37}, "spin_polarisation_at_fermi_level_percent": 1, "list_of_orders": [{"order": "parallel spins (0.1 μB on V)", "energy_meV_per_magnetic_atom": 0}, {"order": "no moments", "energy_meV_per_magnetic_atom": 0.5}]}, "ground_state": {"method": "r²SCAN", "program": "dft", "energy_above_hull_meV_per_atom": 15}, "notes_on_the_results": {"notes": ["By their coarse meshes of k-points, the list's energies can be several meV off.", "The magnetic order is undecided, since the lowest states are too close to rank with confidence. One of them has no moments, and the values are for another. DFT often gives a metal weak moments that the real one lacks, so this one's may not be real.", "This is the lowest state found from 24 collinear starts. The list's distances and energies, per Cr, are from rougher runs with fewer k-points, on the structure relaxed from parallel spins. With the two compared states relaxed and with the full k-points, the best other state lies 0.7 meV per Cr higher."]}}